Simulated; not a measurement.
{"material": "β-Al₀.₇₅Ga₁.₂₅O₃/β-Al₀.₅Ga₁.₅O₃ on β-Al₁.₅Ga₀.₅O₃(−201)", "family": "junctions of β-Ga₂O₃'s alloys", "design": {"substrate": "beta-Al1.5Ga0.5O3", "face": "-201", "first": "beta-Al0.75Ga1.25O3", "second": "beta-Al0.5Ga1.5O3"}, "junction": "β-Al₀.₇₅Ga₁.₂₅O₃/β-Al₀.₅Ga₁.₅O₃ on β-Al₁.₅Ga₀.₅O₃(−201)", "structure": "β-gallia", "substrate": "β-Al₁.₅Ga₀.₅O₃", "face": "(−201)", "method": {"program": "dft", "version": "0.2.0 for most permittivities and relaxations of superlattices", "settings": "PAW at 520 eV. Each layer is relaxed in r²SCAN as a strained bulk crystal. Its band edges are those of a dielectric-dependent hybrid, which is PBE0 with its share of exact exchange set once to the inverse of the layer's electronic permittivity in r²SCAN. r²SCAN adds the shifts from a finer k-mesh and from spin–orbit coupling. The potentials at the atoms of an r²SCAN superlattice line up the two layers, whose middles are held while the interfaces relax, and the barriers are the mean of its two interfaces'."}, "check_against_measurements": {"summary": "The barrier for electrons was compared with 10 measured junctions of β-(Al,Ga)₂O₃ on β-Ga₂O₃ (Bhuiyan et al., 2020, 2021 and 2023; Wakabayashi et al., 2018), each a valence offset from photoemission plus measured gaps, with up to 52% Al, which was rounded to eighths. Its mean error was 0.07 eV in a value and 0.12 eV in a change between two junctions, but nine of the ten come from one laboratory and are uncertain by 0.15 to 0.2 eV, and four are on (100), which isn't offered here since its calculated value depends by up to 0.2 eV on where the alloy's cell is cut. The barrier for holes, on which the type of alignment rests, failed its check, and the face's effect, alloys with In or more Al, other substrates and the gaps are unchecked.", "properties": {"barrier for electrons": {"bar": "met", "least_change_taken_as_resolved": "0.2 eV"}}, "failed": {"barrier for holes": "an error in a change of 0.133 eV, against a bar of 0.06 and 0.125 for predicting no change"}}, "warnings": "An alloy is one small ordered cell, the interfaces are undoped, and the atoms don't vibrate. Whether a layer could be grown, or would relax its strain, separate or take another structure, is untested.", "definitions": "The barrier for electrons is the second layer's conduction edge less the first's, and that for holes is the first's valence edge less the second's. Of the four methods, the last is the result, and the only one that the check against measurements speaks of. The substrate only sets the lattice in the plane. Strain is positive under tension, against a lattice that in an alloy is interpolated linearly between calculated ones.", "barriers_from_the_first_layer_into_the_second_eV": {"r²SCAN": {"electrons": -0.231, "holes": -0.031}, "HSE06": {"electrons": -0.223, "holes": -0.04}, "dielectric-dependent hybrid": {"electrons": -0.257, "holes": -0.097}, "that hybrid with spin–orbit coupling": {"electrons": -0.256, "holes": -0.097}}, "calculated_alignment": "between straddling and staggered, as one barrier is under 0.1 eV", "layers": [{"material": "β-Al₀.₇₅Ga₁.₂₅O₃", "is_an_ordered_model_of_an_alloy": true, "strains_along_the_cell_vectors_in_the_plane_percent": [-1.41, -1.64], "principal_strains_in_the_plane_percent": [-1.64, -1.41], "strain_along_the_growth_percent": 0.96, "mean_bonds_A": {"Al–O": 1.92, "Ga–O": 1.974, "Ga–O in tetrahedra": 1.835}, "electronic_permittivity_r2scan": 3.43, "share_of_exact_exchange": 0.291, "orbitals_of_the_edges_r2scan": {"valence": {"O 2p": 0.982, "Ga 4p": 0.006}, "conduction": {"O 2s": 0.31, "O 2p": 0.054, "Al 3s": 0.124, "Ga 4s": 0.494, "Ga 4p": 0.016}}, "gap_eV": {"r²SCAN": 3.772, "HSE06": 4.927, "dielectric-dependent hybrid": 6.102, "that hybrid with spin–orbit coupling": 6.102}, "structure_before_relaxing_A": {"symbols": ["O", "O", "O", "O", "O", "O", "O", "O", "O", "O", "O", "O", "Al", "Al", "Al", "Ga", "Ga", "Ga", "Ga", "Ga"], "cell": [[14.325153, 0.0, 0.0], [0.0, 2.942, 0.0], [3.416664, 0.0, 4.675892]], "positions": [[3.219668, 0.0, 1.014669], [10.382244, 1.471, 1.014669], [12.713169, 0.0, 1.028696], [5.550592, 1.471, 1.028696], [8.010692, 0.0, 1.239112], [15.173269, 1.471, 1.239112], [9.731125, 0.0, 3.436781], [2.568549, 1.471, 3.436781], [5.028648, 0.0, 3.647196], [12.191225, 1.471, 3.647196], [14.52215, 0.0, 3.661224], [7.359573, 1.471, 3.661224], [4.891052, 0.0, 0.028055], [12.053629, 1.471, 0.028055], [12.850765, 0.0, 4.647837], [5.688189, 1.471, 4.647837], [14.351305, 0.0, 1.800219], [7.188729, 1.471, 1.800219], [3.390512, 0.0, 2.875674], [10.553089, 1.471, 2.875674]]}, "structure_after_relaxing_A": {"symbols": ["O", "O", "O", "O", "O", "O", "O", "O", "O", "O", "O", "O", "Al", "Al", "Al", "Ga", "Ga", "Ga", "Ga", "Ga"], "cell": [[14.325153, 0.0, 0.0], [0.0, 2.942, 0.0], [3.360144, 0.0, 4.677621]], "positions": [[3.253068, 0.0, 0.998596], [10.368776, 1.471, 0.986817], [12.644967, 0.0, 1.00604], [5.544346, 1.471, 0.976697], [8.051871, 0.0, 1.198285], [15.149011, 1.471, 1.250928], [9.674081, 0.0, 3.464558], [2.461155, 1.471, 3.488268], [4.995505, 0.0, 3.605651], [12.189896, 1.471, 3.675974], [14.464331, 0.0, 3.712685], [7.370862, 1.471, 3.673011], [4.917074, 0.0, -0.001259], [12.022652, 1.471, 0.016903], [12.804476, 0.0, 4.679324], [5.629128, 1.471, 4.66467], [14.256116, 0.0, 1.859696], [7.163751, 1.471, 1.817841], [3.334541, 0.0, 2.853509], [10.557371, 1.471, 2.84802]]}}, {"material": "β-Al₀.₅Ga₁.₅O₃", "is_an_ordered_model_of_an_alloy": true, "strains_along_the_cell_vectors_in_the_plane_percent": [-1.87, -2.16], "principal_strains_in_the_plane_percent": [-2.16, -1.87], "strain_along_the_growth_percent": 1.42, "mean_bonds_A": {"Al–O": 1.921, "Ga–O": 1.971, "Ga–O in tetrahedra": 1.833}, "electronic_permittivity_r2scan": 3.53, "share_of_exact_exchange": 0.283, "orbitals_of_the_edges_r2scan": {"valence": {"O 2p": 0.985, "Ga 3d": 0.006}, "conduction": {"O 2s": 0.31, "O 2p": 0.049, "Al 3s": 0.069, "Ga 4s": 0.552, "Ga 4p": 0.019}}, "gap_eV": {"r²SCAN": 3.51, "HSE06": 4.663, "dielectric-dependent hybrid": 5.748, "that hybrid with spin–orbit coupling": 5.748}, "structure_before_relaxing_A": {"symbols": ["O", "O", "O", "O", "O", "O", "O", "O", "O", "O", "O", "O", "Al", "Ga", "Al", "Ga", "Ga", "Ga", "Ga", "Ga"], "cell": [[14.325153, 0.0, 0.0], [0.0, 2.942, 0.0], [3.440116, 0.0, 4.709145]], "positions": [[3.224757, 0.0, 1.021885], [10.387333, 1.471, 1.021885], [12.718329, 0.0, 1.036012], [5.555752, 1.471, 1.036012], [8.016907, 0.0, 1.247924], [15.179484, 1.471, 1.247924], [9.748363, 0.0, 3.461222], [2.585786, 1.471, 3.461222], [5.046941, 0.0, 3.673133], [12.209518, 1.471, 3.673133], [14.540513, 0.0, 3.687261], [7.377936, 1.471, 3.687261], [4.891193, 0.0, 0.028255], [12.053769, 1.471, 0.028255], [12.874077, 0.0, 4.680891], [5.7115, 1.471, 4.680891], [14.360334, 0.0, 1.813021], [7.197758, 1.471, 1.813021], [3.404935, 0.0, 2.896124], [10.567512, 1.471, 2.896124]]}, "structure_after_relaxing_A": {"symbols": ["O", "O", "O", "O", "O", "O", "O", "O", "O", "O", "O", "O", "Al", "Ga", "Al", "Ga", "Ga", "Ga", "Ga", "Ga"], "cell": [[14.325153, 0.0, 0.0], [0.0, 2.942, 0.0], [3.356589, 0.0, 4.718122]], "positions": [[3.259062, -0.0, 0.986102], [10.308212, 1.471, 1.016512], [12.659834, 0.0, 1.092744], [5.52959, 1.471, 0.98547], [8.020507, -0.0, 1.22032], [15.168547, 1.471, 1.247158], [9.661236, 0.0, 3.497802], [2.513196, 1.471, 3.470965], [5.021908, -0.0, 3.625378], [12.152152, 1.471, 3.732652], [14.42268, 0.0, 3.73202], [7.37353, 1.471, 3.70161], [4.920534, -0.0, -0.011291], [12.040251, 1.471, 0.02494], [12.761208, 0.0, 4.729414], [5.641492, 1.471, 4.693182], [14.299076, 0.0, 1.883192], [7.143728, 1.471, 1.845172], [3.382667, -0.0, 2.83493], [10.538014, 1.471, 2.87295]]}}], "superlattice": {"thicknesses_A": {"β-Al₀.₅Ga₁.₅O₃": 14.2, "β-Al₀.₇₅Ga₁.₂₅O₃": 14.0}, "atoms_held": [1, 4, 7, 10, 13, 16, 19, 22, 25, 28, 31, 34, 37, 40, 43, 46, 49, 52, 55, 58, 61, 64, 67, 70, 73, 76, 79, 82, 85, 88, 91, 94, 97, 100, 103, 106, 109, 112, 115, 118], "structure_before_relaxing_A": {"symbols": ["O", "O", "O", "O", "O", "O", "O", "O", "O", "O", "O", "O", "O", "O", "O", "O", "O", "O", "O", "O", "O", "O", "O", "O", "O", "O", "O", "O", "O", "O", "O", "O", "O", "O", "O", "O", "Al", "Al", "Al", "Ga", "Ga", "Ga", "Al", "Al", "Al", "Ga", "Ga", "Ga", "Ga", "Ga", "Ga", "Ga", "Ga", "Ga", "Ga", "Ga", "Ga", "Ga", "Ga", "Ga", "O", "O", "O", "O", "O", "O", "O", "O", "O", "O", "O", "O", "O", "O", "O", "O", "O", "O", "O", "O", "O", "O", "O", "O", "O", "O", "O", "O", "O", "O", "O", "O", "O", "O", "O", "O", "Al", "Al", "Al", "Al", "Al", "Al", "Al", "Al", "Al", "Ga", "Ga", "Ga", "Ga", "Ga", "Ga", "Ga", "Ga", "Ga", "Ga", "Ga", "Ga", "Ga", "Ga", "Ga"], "cell": [[14.325153, 0.0, 0.0], [0.0, 2.942, 0.0], [5.825046, 0.0, 28.187229]], "positions": [[3.259062, 0.0, 0.986102], [6.615651, 0.0, 5.704224], [9.97224, 0.0, 10.422346], [10.308212, 1.471, 1.016512], [13.664801, 1.471, 5.734634], [2.696237, 1.471, 10.452756], [12.659834, 0.0, 1.092744], [1.69127, 0.0, 5.810866], [5.047859, 0.0, 10.528988], [5.52959, 1.471, 0.98547], [8.886179, 1.471, 5.703592], [12.242768, 1.471, 10.421714], [8.020507, 0.0, 1.22032], [11.377096, 0.0, 5.938442], [14.733685, 0.0, 10.656564], [0.843394, 1.471, 1.247158], [4.199983, 1.471, 5.96528], [7.556572, 1.471, 10.683402], [9.661236, 0.0, 3.497802], [13.017825, 0.0, 8.215924], [16.374414, 0.0, 12.934046], [2.513196, 1.471, 3.470965], [5.869785, 1.471, 8.189087], [9.226374, 1.471, 12.907209], [5.021908, 0.0, 3.625378], [8.378497, 0.0, 8.3435], [11.735086, 0.0, 13.061622], [12.152152, 1.471, 3.732652], [15.508741, 1.471, 8.450774], [4.540177, 1.471, 13.168896], [14.42268, 0.0, 3.73202], [3.454116, 0.0, 8.450142], [6.810705, 0.0, 13.168264], [7.37353, 1.471, 3.70161], [10.730119, 1.471, 8.419732], [14.086708, 1.471, 13.137854], [10.74558, 0.0, 28.175938], [8.277123, 0.0, 4.706831], [11.633712, 0.0, 9.424953], [12.040251, 1.471, 0.02494], [1.071687, 1.471, 4.743062], [4.428276, 1.471, 9.461184], [12.761208, 0.0, 4.729414], [16.117797, 0.0, 9.447536], [5.149233, 0.0, 14.165658], [5.641492, 1.471, 4.693182], [8.998081, 1.471, 9.411304], [12.35467, 1.471, 14.129426], [14.299076, 0.0, 1.883192], [3.330512, 0.0, 6.601314], [6.687101, 0.0, 11.319436], [7.143728, 1.471, 1.845172], [10.500317, 1.471, 6.563294], [13.856906, 1.471, 11.281416], [3.382667, 0.0, 2.83493], [6.739256, 0.0, 7.553052], [10.095845, 0.0, 12.271174], [10.538014, 1.471, 2.87295], [13.894603, 1.471, 7.591072], [2.926039, 1.471, 12.309194], [13.322835, 0.0, 15.152962], [16.682979, 0.0, 19.830583], [5.71797, 0.0, 24.508204], [6.11339, 1.471, 15.141183], [9.473534, 1.471, 19.818804], [12.833678, 1.471, 24.496425], [8.389581, 0.0, 15.160406], [11.749725, 0.0, 19.838027], [15.109869, 0.0, 24.515648], [15.614113, 1.471, 15.131063], [4.649104, 1.471, 19.808684], [8.009248, 1.471, 24.486305], [3.796485, 0.0, 15.352651], [7.156629, 0.0, 20.030272], [10.516773, 0.0, 24.707893], [10.893625, 1.471, 15.405294], [14.253769, 1.471, 20.082915], [17.613913, 1.471, 24.760536], [5.418695, 0.0, 17.618924], [8.778839, 0.0, 22.296545], [12.138983, 0.0, 26.974166], [12.530922, 1.471, 17.642634], [15.891066, 1.471, 22.320255], [19.25121, 1.471, 26.997876], [15.065272, 0.0, 17.760017], [18.425416, 0.0, 22.437638], [7.460407, 0.0, 27.115259], [7.93451, 1.471, 17.83034], [11.294654, 1.471, 22.507961], [14.654798, 1.471, 27.185582], [10.208945, 0.0, 17.867051], [13.569089, 0.0, 22.544672], [16.929233, 0.0, 27.222293], [17.440629, 1.471, 17.827377], [6.47562, 1.471, 22.504998], [9.835764, 1.471, 27.182619], [14.986841, 0.0, 14.153107], [4.021832, 0.0, 18.830728], [7.381976, 0.0, 23.508349], [7.767266, 1.471, 14.171269], [11.12741, 1.471, 18.84889], [14.487554, 1.471, 23.526511], [8.54909, 0.0, 18.83369], [11.909234, 0.0, 23.511311], [9.444332, 0.0, 0.001703], [15.698895, 1.471, 18.819036], [19.059039, 1.471, 23.496657], [8.09403, 1.471, 28.174278], [10.00073, 0.0, 16.014062], [13.360874, 0.0, 20.691683], [16.721018, 0.0, 25.369304], [17.233518, 1.471, 15.972207], [6.268509, 1.471, 20.649828], [9.628653, 1.471, 25.327449], [13.404308, 0.0, 17.007875], [16.764452, 0.0, 21.685496], [5.799443, 0.0, 26.363117], [6.301985, 1.471, 17.002386], [9.662129, 1.471, 21.680007], [13.022273, 1.471, 26.357628]]}, "structure_after_relaxing_A": {"symbols": ["O", "O", "O", "O", "O", "O", "O", "O", "O", "O", "O", "O", "O", "O", "O", "O", "O", "O", "O", "O", "O", "O", "O", "O", "O", "O", "O", "O", "O", "O", "O", "O", "O", "O", "O", "O", "Al", "Al", "Al", "Ga", "Ga", "Ga", "Al", "Al", "Al", "Ga", "Ga", "Ga", "Ga", "Ga", "Ga", "Ga", "Ga", "Ga", "Ga", "Ga", "Ga", "Ga", "Ga", "Ga", "O", "O", "O", "O", "O", "O", "O", "O", "O", "O", "O", "O", "O", "O", "O", "O", "O", "O", "O", "O", "O", "O", "O", "O", "O", "O", "O", "O", "O", "O", "O", "O", "O", "O", "O", "O", "Al", "Al", "Al", "Al", "Al", "Al", "Al", "Al", "Al", "Ga", "Ga", "Ga", "Ga", "Ga", "Ga", "Ga", "Ga", "Ga", "Ga", "Ga", "Ga", "Ga", "Ga", "Ga"], "cell": [[14.325153, 0.0, 0.0], [0.0, 2.942, 0.0], [5.825046, 0.0, 28.187229]], "positions": [[3.262158, 0.0, 0.995216], [6.615651, 0.0, 5.704224], [9.966939, 0.0, 10.43579], [10.301084, 1.471, 1.028088], [13.664801, 1.471, 5.734634], [2.698972, 1.471, 10.45307], [12.648002, 0.0, 1.106403], [1.69127, 0.0, 5.810866], [5.051585, 0.0, 10.531749], [5.531823, 1.471, 0.991321], [8.886179, 1.471, 5.703592], [12.246065, 1.471, 10.41854], [8.01647, 0.0, 1.221542], [11.377096, 0.0, 5.938442], [14.736568, 0.0, 10.659339], [0.841049, 1.471, 1.256844], [4.199983, 1.471, 5.96528], [7.552731, 1.471, 10.679858], [9.660725, 0.0, 3.500975], [13.017825, 0.0, 8.215924], [16.381734, 0.0, 12.934944], [2.514972, 1.471, 3.47556], [5.869785, 1.471, 8.189087], [9.171439, 1.471, 12.932237], [5.025435, 0.0, 3.626997], [8.378497, 0.0, 8.3435], [11.703634, 0.0, 13.065413], [12.154579, 1.471, 3.736239], [15.508741, 1.471, 8.450774], [4.566566, 1.471, 13.149775], [14.423254, 0.0, 3.73488], [3.454116, 0.0, 8.450142], [6.85832, 0.0, 13.177476], [7.374456, 1.471, 3.704302], [10.730119, 1.471, 8.419732], [14.075828, 1.471, 13.138585], [10.747306, 0.0, 28.186124], [8.277123, 0.0, 4.706831], [11.633449, 0.0, 9.430989], [12.028796, 1.471, 0.034393], [1.071687, 1.471, 4.743062], [4.430584, 1.471, 9.463744], [12.763178, 0.0, 4.733683], [16.117797, 0.0, 9.447536], [5.186094, 0.0, 14.142685], [5.642392, 1.471, 4.697047], [8.998081, 1.471, 9.411304], [12.338238, 1.471, 14.128131], [14.291727, 0.0, 1.887403], [3.330512, 0.0, 6.601314], [6.691007, 0.0, 11.326867], [7.144281, 1.471, 1.851653], [10.500317, 1.471, 6.563294], [13.857026, 1.471, 11.279928], [3.384173, 0.0, 2.843459], [6.739256, 0.0, 7.553052], [10.050442, 0.0, 12.294451], [10.540431, 1.471, 2.882193], [13.894603, 1.471, 7.591072], [2.935252, 1.471, 12.309566], [13.320049, 0.0, 15.144471], [16.682979, 0.0, 19.830583], [5.723074, 0.0, 24.49517], [6.121016, 1.471, 15.129724], [9.473534, 1.471, 19.818804], [12.831461, 1.471, 24.495853], [8.402541, 0.0, 15.144565], [11.749725, 0.0, 19.838027], [15.106528, 0.0, 24.512845], [15.612272, 1.471, 15.124494], [4.649104, 1.471, 19.808684], [8.006169, 1.471, 24.488873], [3.800179, 0.0, 15.352163], [7.156629, 0.0, 20.030272], [10.513855, 0.0, 24.705141], [10.896941, 1.471, 15.396492], [14.253769, 1.471, 20.082915], [17.618083, 1.471, 24.764243], [5.419481, 0.0, 17.616271], [8.778839, 0.0, 22.296545], [12.131145, 0.0, 26.972655], [12.529476, 1.471, 17.638751], [15.891066, 1.471, 22.320255], [19.306839, 1.471, 26.973425], [15.061968, 0.0, 17.758464], [18.425416, 0.0, 22.437638], [7.492373, 0.0, 27.112224], [7.932119, 1.471, 17.826578], [11.294654, 1.471, 22.507961], [14.62703, 1.471, 27.206331], [10.208363, 0.0, 17.864255], [13.569089, 0.0, 22.544672], [16.880231, 0.0, 27.212465], [17.43946, 1.471, 17.825087], [6.47562, 1.471, 22.504998], [9.846254, 1.471, 27.182143], [14.985459, 0.0, 14.142478], [4.021832, 0.0, 18.830728], [7.382646, 0.0, 23.50171], [7.778209, 1.471, 14.160877], [11.12741, 1.471, 18.84889], [14.485039, 1.471, 23.523977], [8.546976, 0.0, 18.829554], [11.909234, 0.0, 23.511311], [9.406728, 0.0, 0.024871], [15.697946, 1.471, 18.815323], [19.059039, 1.471, 23.496657], [8.111029, 1.471, 28.176297], [10.007897, 0.0, 16.009435], [13.360874, 0.0, 20.691683], [16.717426, 0.0, 25.361073], [17.232665, 1.471, 15.966052], [6.268509, 1.471, 20.649828], [9.628314, 1.471, 25.328898], [13.402605, 0.0, 16.99992], [16.764452, 0.0, 21.685496], [5.845553, 0.0, 26.340394], [6.299405, 1.471, 16.993236], [9.662129, 1.471, 21.680007], [13.012663, 1.471, 26.357151]]}}, "run_times": ["r²SCAN relaxation of a strained layer in the DFT code, 2 runs (20 atoms): 22 to 26 s each on 16 vCPUs (AMD EPYC).", "r²SCAN bands and permittivity of a strained layer in the DFT code, 2 runs (20 atoms): 47 to 68 s each on 16 vCPUs (AMD EPYC).", "r²SCAN, HSE06, dielectric-dependent hybrid and spin–orbit levels of a strained layer in the DFT code, 2 runs (20 atoms): 60 to 62 s each on 16 vCPUs (AMD EPYC).", "r²SCAN relaxation of the superlattice (120 atoms): 90 s on 16 vCPUs (AMD EPYC)."]}